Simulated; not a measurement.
{"formula": "FeInVF6", "space_group": "C2", "property": "band gap and magnetic moments under pressure", "method": {"name": "r²SCAN+U (U = 2.5 eV on Fe and 1 eV on V), from cells of slightly less and more volume with the shape and atoms relaxed, at 0 K", "program": "dft", "known_error": "In our tests of r²SCAN on nine mostly stiff crystals without moments, the gap's dE/d ln V was on average 1.0 eV from the measured one and its dE/dP 7 meV per GPa, though a soft crystal's error per GPa can be many times that, and those tests say nothing of a magnet's slopes."}, "notes": ["The remaining notes are on the crystal's structure and ground state.", "In our tests on five chlorides and bromides, the gap in r²SCAN with a U was up to 1.5 eV too narrow. We have tested no fluoride, whose gap may be several eV too narrow.", "r²SCAN+U can choose the wrong magnetic order, or give one to a crystal that really has none."], "caution": "Some of these results are doubtful; see the notes after them.", "values": {"gap_slope_with_pressure_meV_per_GPa": -31.6, "gap_slope_with_log_volume_eV": 0.99, "least_direct_gap_slope_with_log_volume_eV": 1.09, "log_moment_slope_with_log_volume": 0.0, "hydrostatic_bulk_modulus_GPa": 31.5}, "structure": {"cell": {"a": 5.362, "b": 9.539, "c": 5.838, "beta": 90.71}, "sites": [["Fe", "2a", 0, 0, 0], ["In", "2b", 0, 0.3372, 0.5], ["V", "2a", 0, 0.6722, 0], ["F", "4c", 0.1288, 0.825, 0.8159], ["F", "4c", 0.1807, 0.5278, 0.8192], ["F", "4c", 0.2087, 0.1491, 0.8087]], "relaxed_in": "r²SCAN+U (U = 2.5 eV on Fe and 1 eV on V)", "starting_structure": "a calculated one from the Alexandria database"}, "ground_state": {"method": "r²SCAN+U", "program": "dft", "energy_above_hull_meV_per_atom": 59, "band_gap_eV": 1.45, "magnetic_order": "antiferromagnetic"}, "notes_on_the_results": {"notes": ["With 2% less and more volume (steps of 0.02 in ln V), and the shape and atoms relaxed, in the same magnetic order, the pressure changes by +0.66 and −0.60 GPa, which is a bulk modulus of 31.5 GPa. Each 1% of volume changes a by 0.10%, b by 0.12% and c by 0.78%, and the angles too.", "The r²SCAN+U gap changes by −21 meV when squeezed and by +18 meV when stretched, so dE/d ln V is 0.99 eV and dE/dP is −31.6 meV per GPa.", "The least direct gap changes by −24 meV when squeezed and by +20 meV when stretched, so its dE/d ln V is 1.09 eV and its dE/dP is −34.7 meV per GPa.", "The integral of the spin density's size, which is 0.67 μB per atom, changes by +0.01% when squeezed and by 0.00% when stretched, so d ln m/d ln V is 0.00.", "Its elastic constants didn't settle whether the structure is mechanically stable, and these results are for it with its symmetry kept.", "A slope of under 1 eV in the volume is within the method's error, so even its sign is unsure."]}, "run_times": {"this_property": ["r²SCAN+U relaxation in a fixed cell, 7 runs (18 atoms, 147 k-points, spin-polarised): from 32 s (2 steps) to 95 s (7 steps) on 16 vCPUs (AMD EPYC), summing to 7.7 min.", "r²SCAN+U single point with band energies, 3 runs (18 atoms, 147 k-points, spin-polarised): from 29 s (bands at 53 k-points) to 33 s (bands at 60 k-points) on 16 vCPUs (AMD EPYC), summing to 94 s.", "Together these used 2.5 vCPU-hours."]}}